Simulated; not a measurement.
{"formula": "RbPb2VCl8", "space_group": "P2/m", "property": "effective masses", "method": {"name": "r²SCAN+U+rVV10 without spin–orbit coupling or phonons, as the bare bands' conductivity masses, averaged over each edge's carriers at 300 K", "program": "The DFT code and BoltzTraP2 26.3.1"}, "notes": ["A carrier's mass is the harmonic mean over directions.", "The distance to the next band is the least at one k-point, among the states within 0.1 eV of the edge.", "The moments are held in their order, which a real crystal may have lost at 300 K. Another order, even of nearly the same energy, can halve or double a heavy mass.", "Values are capped at 50 mₑ. A heavier mass is only rough, and the interpolation's noise can make it far too light.", "These masses can depend strongly on the U, and with the same U two codes differed by a quarter in one of our tests. Real carriers in such a crystal may hop as small polarons, which are left out.", "The remaining notes are on the crystal's structure and ground state.", "In our tests on five chlorides and bromides, the gap in r²SCAN with a U was up to 1.5 eV too narrow.", "r²SCAN+U+rVV10 can choose the wrong magnetic order, or give one to a crystal that really has none."], "caution": "Some of these results are doubtful; see the notes after them.", "values": {"electron_mass_mₑ": 38, "electron_masses_by_direction_mₑ": {"along c": 27, "along b": 32, "along a": "over 50"}, "electron_density_of_states_mass_mₑ": 9.7, "effective_density_of_conduction_states_at_300_K_per_cm3": 7.5e+20, "distance_to_the_next_conduction_band_of_its_spin_eV": 1.11, "hole_mass_mₑ": 6.4, "hole_masses_by_direction_mₑ": {"along b": 4.3, "along c": 4.4, "along a": "over 50"}, "hole_density_of_states_mass_mₑ": 5.6, "effective_density_of_valence_states_at_300_K_per_cm3": 3.3e+20, "distance_to_the_next_valence_band_of_its_spin_eV": 0.01}, "structure": {"cell": {"a": 6.28, "b": 8.686, "c": 6.486, "beta": 91.04}, "sites": [["Rb", "1a", 0, 0, 0], ["Pb", "2l", 0.5, 0.2596, 0.5], ["V", "1b", 0, 0.5, 0], ["Cl", "2m", 0.2576, 0, 0.5995], ["Cl", "2n", 0.2059, 0.5, 0.6882], ["Cl", "4o", 0.2329, 0.305, 0.1369]], "relaxed_in": "r²SCAN+U+rVV10 (U = 1 eV on V)", "starting_structure": "a calculated one from the Alexandria database"}, "ground_state": {"method": "r²SCAN+U+rVV10", "program": "dft", "energy_above_hull_meV_per_atom": 105, "magnetic_order": "antiferromagnetic"}, "notes_on_the_results": {"notes": ["Electrons: 27.0 mₑ along c, 31.6 along b and 96 along a, with a harmonic mean of 37.9. Their density-of-states mass, with all bands and valleys, is 9.67 mₑ. At the edge's own wavevector, the next band of its spin lies 1.11 eV higher. Among the states within 0.1 eV of the edge, that vertical distance is no smaller.", "Holes: 4.35 mₑ along b, 4.38 along c and 79 along a, with a harmonic mean of 6.37. Their density-of-states mass, with all bands and valleys, is 5.58 mₑ. At the edge's own wavevector, the next band of its spin lies 0.16 eV lower. Among the states within 0.1 eV of the edge, that vertical distance falls to about 0.01 eV.", "HSE06 puts a band edge in another valley, so the masses may differ from these.", "The gap of these bands, 1.53 eV, is well under HSE06's, 2.86, but HSE06 can overstate the gaps of such compounds, so either may be the nearer.", "The magnetic cell is twice as large as the crystal's primitive cell. That folds the bands, so the next band can be the same one, brought from another wavevector."], "on_the_method": {"known_error": "We have no test on magnets or on bands as narrow as its electrons' and holes', whose masses depend strongly on the functional and the U, and whose real carriers often hop as small polarons."}}, "run_times": {"this_property": ["r²SCAN+U+rVV10 single point with band energies, 5 runs (24 atoms, 60 k-points, spin-polarised): from 30 s (bands at 1 k-point) to 3.8 min (bands at 320 k-points) on 16 vCPUs (Intel Xeon), summing to 10 min.", "BoltzTraP2, band interpolation and Boltzmann transport (24 atoms, 10 bands, 185 irreducible k-points): 4 s on 4 vCPUs (Intel Xeon).", "Together these used 2.7 vCPU-hours."]}}